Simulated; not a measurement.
{"formula": "KNa3Au2As2", "space_group": "Pm", "property": "Bader charges", "method": {"name": "r²SCAN, with Bader's analysis of the density", "program": "our DFT code", "known_error": "In our tests on over 100 crystals, our DFT code's and VASP's mean charges of an element differed by 0.01 e in the median, and by about 0.3 e at most, in perchlorates, where our DFT code's match a calculation with all the electrons."}, "notes": ["Sites are numbered by element in the order of the structure's list, and are given only where an element's atoms differ by 0.05 e or more.", "A Bader charge is not an oxidation state: in a salt it's usually smaller, and in an alloy it also counts how the atoms share the space.", "Our own script averages the atoms' charges, and gives any maximum of the density on a bond between two like atoms of a non-metal or metalloid to those atoms.", "The values leave out spin–orbit coupling.", "The remaining notes are on the crystal's structure and ground state.", "With spin–orbit coupling a gap in r²SCAN is usually too narrow, so it needn't be nearer the real one than the gap without."], "structure": {"cell": {"a": 5.703, "b": 5.851, "c": 6.001, "beta": 103.28}, "sites": [["K", "1a", 0, 0, 0], ["Na", "1a", 0.3561, 0, 0.6517], ["Na", "1b", 0.0693, 0.5, 0.3382], ["Na", "1b", 0.7004, 0.5, 0.6774], ["Au", "2c", 0.5371, 0.2531, 0.1694], ["As", "1a", 0.7951, 0, 0.4618], ["As", "1b", 0.2611, 0.5, 0.8786]], "relaxed_in": "r²SCAN", "starting_structure": "a calculated one from the Open Quantum Materials Database"}, "values": {"mean_charges_e": {"K": 0.73, "Na": 0.83, "Au": -0.58, "As": -1.03}, "charges_of_unlike_sites_e": {"As1": -1.0, "As2": -1.06}, "mean_basin_volumes_Å3": {"K": 20.1, "Na": 10.9, "Au": 32.0, "As": 39.1}}, "ground_state": {"method": "r²SCAN", "program": "our DFT code", "energy_above_hull_meV_per_atom": 26, "magnetic_order": "none"}, "notes_on_the_results": {"notes": ["The remaining notes are on the crystal's structure and ground state.", "At its size, the gap in r²SCAN is typically 20 to 40% too narrow, by our tests, and can be under half the real one."]}, "run_times": {"this_property": ["Our DFT code, r²SCAN single point with Bader charges (8 atoms, 200 k-points): 45 s on 4 vCPUs (Intel Xeon)."]}}